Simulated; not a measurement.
{"fragment": "NO", "formula": "NO", "covered_by": "CO*, 12 in the cell, or 10.7 a nm²", "face": "Mo(110)", "about": "Part of a network of reactions for the thermal atomic layer deposition of Mo on itself. The slab was cut from the crystal at rev-vdW-DF2's lattice (a = 3.149 Å), and is 6.7 Å thick, with its lowest 50% of atoms held. In rev-vdW-DF2's tests of this slab with Cl, CO and an adatom, a finer k-mesh than the energies' moved an energy of adsorption by up to 0.03 eV (1.5%), a wider cell (where the site was the same) by 0.02 eV (0.8%), and more held layers by 0.02 eV (0.9%), where the percentages are of those energies' mean size. ", "method": "Plane-wave PAW DFT in our DFT code. rev-vdW-DF2 made the structures and vibrations, from starts that learned potentials proposed, and r²SCAN+rVV10, optB88-vdW and RPBE are single points on those structures. optB88-vdW is close kin to rev-vdW-DF2, so their agreement shows little. RPBE has no dispersion, so it binds large fragments too weakly, to the slab and to each other. A star marks what is adsorbed. Energies are electronic, with no zero-point energy unless they say so. PET-MAD ran with D3 dispersion. The slab is Mo64, with its lowest 32 atoms held, in a cell of 1.12 nm² by 22.5 Å, with a dipole correction. Its k-mesh is 2×2 shifted for structures and 3×3 for energies, which are extrapolated from a Gaussian smearing of 0.2 eV. Each energy had a search for lower electronic states. rev-vdW-DF2's also tested for a magnet, and the other methods have spin only where it found one. In a bond or a structure the slab's atoms are marked (s) and the layer's (l), and z is from the slab's highest atom under the layer alone. Atoms count as bonded within 1.22 times the sum of their covalent radii plus 0.1 Å, and hollows of different stacking aren't told apart. Wavenumbers are with the slab held still, so by the reduced mass the stretch of a bond to one of its atoms is too low, by up to about half where that atom is much the lighter. The layer is held still too, so the stretch of a heavy atom's bond to one of its light atoms can be several times too low. The layer's copies are spectators, and whatever the equation names is added to them. Every structure has that same count, which stay whole on the slab but are arranged anew, and its energy is taken against the layer alone, as its own search arranged it, which needn't be the lowest way. What is added can squeeze the spectators into the rest of a small cell, which can cost more than on a wide face at this coverage. Only a metal atom that is added, bare or in a complex, may bond to spectators, and not if one of its ligands is their like. Any other bond to one counts as another species, and so as another step. Whether such a layer would form, or last at a process's temperature, isn't tested here.", "the_layer_alone_in_rev-vdW-DF2": {"copies_by_their_bonds": {"C to 1 Mo": 8, "C to 3 Mo": 4}}, "known_errors": ["Against 9 binding energies of H, O and small molecules on Ru, Rh and Ir, derived from measurements, the mean absolute error was 0.33 eV (29% of the mean size) in rev-vdW-DF2, 0.49 (43%) in r²SCAN+rVV10, 0.33 (29%) in optB88-vdW and 0.29 (25%) in RPBE. In rev-vdW-DF2, all of them were too strong. RPBE's error is mostly that of NH₃ and two alkanes, which it binds too weakly or not at all. In rev-vdW-DF2, 7 differences between them of over 0.2 eV (0.61 on average) were 25% off, and 100% had the right sign. So rev-vdW-DF2 missed our pass mark (0.2 eV and 25%, with differences under 50% off and 85% right in sign). Trends between faces are barely tested. No measured case had a halogen, a precursor or a large ligand, or was on Mo or a compound.", "That check is of clean faces. Among spectators only two values were checked, water's binding among O on Ru and CO's barrier to burning among O on Rh (with 0.44 of a layer, against the measured 0.5), and the mean absolute error was 0.18 eV (20% of the mean size) in rev-vdW-DF2, 0.33 (37%) in r²SCAN+rVV10, 0.18 (21%) in optB88-vdW and 0.27 (30%) in RPBE. These are too few for a pass.", "A lower arrangement may exist. A fragment that is no step's reactant has seldom had such a start.", "Of 161 random states and tops on covered faces, a search twice as long from another seed found one lower by over 0.1 eV for 29 (18%), by 1.12 eV at most, and only a higher one for 25. It found one for 1 of the 2 that had none.", "In 14 random cases with no spin in the narrower cells, VASP's r²SCAN+rVV10 gave the saddles' heights over their two ends within 0.008 eV of this program's on average (1.0% of their mean size), and 0.04 eV at worst."], "search": "The learned potential PET-MAD relaxed 72 starts, and then 32 changes to the lowest. Another learned potential relaxed the lowest again. DFT relaxed 5 of the proposed structures.", "reaction": "NO(g) → NO*", "its_energy_eV": {"covered": {"rev-vdW-DF2": -2.58, "r²SCAN+rVV10": -2.86, "optB88-vdW": -2.39, "RPBE": -1.13, "range": "1.73 eV, 77% of their mean size (0.47 eV without RPBE)", "signs": "agree"}, "clean": {"rev-vdW-DF2": -3.82, "r²SCAN+rVV10": -3.96, "optB88-vdW": -3.8, "RPBE": -2.97}}, "rise_from_the_clean_face_eV": {"rev-vdW-DF2": 1.25, "r²SCAN+rVV10": 1.11, "optB88-vdW": 1.42, "RPBE": 1.84, "range": "0.73 eV, 52% of their mean size (0.31 eV without RPBE)", "signs": "agree"}, "in_rev-vdW-DF2": {"bonded": "N to 3 Mo; O to 2 Mo", "bonded_on_the_clean_face": "N to 3 Mo; O to 2 Mo", "bonds_to_the_slab_Å": {"N1–Mo(s)": [2.0, 2.12, 2.19], "O2–Mo(s)": [2.06, 2.3]}, "own_bonds_Å": {"N1–O2": 1.43}, "bader_charge_e": -1.28, "bader_charges_e": {"N1": -0.66, "O2": -0.61}, "work_function_eV": {"the_layer_alone": 6.63, "with_it": 6.78}, "wavenumbers_cm-1": "239 294 377 422 538 795", "to_the_nearest_spectators_Å": ["O2–C(l) 2.66", "O2–C(l) 2.99", "N1–C(l) 3.05"], "structure_Å": "N1 0.00 0.00 1.14; O2 -0.44 1.27 1.62; Mo(s) 1.53 -0.86 -0.04; Mo(s) 0.60 1.70 -0.10; Mo(s) -1.27 -0.89 -0.11; Mo(s) -2.12 1.72 0.11; C(l) -2.93 2.17 1.92; C(l) 2.38 2.27 1.71; C(l) -1.26 -2.73 1.62"}, "run_times": ["a search for a fragment's layers with the learned potential PET-MAD (104 atoms): 2,762 s on 16 vCPUs (AMD EPYC).", "anneals by molecular dynamics, and relaxations with a learned potential, and not DFT (88 atoms): 91 s on one shared H100.", "relaxations with a learned potential, and not DFT, 2 runs (88 to 90 atoms): 1 to 2 s each on one shared H100.", "rev-vdW-DF2 relaxation of a slab in our DFT code, 9 runs (88 to 90 atoms): 81 to 622 s each on 16 vCPUs (AMD EPYC, Intel Xeon).", "rev-vdW-DF2 single point on a slab in our DFT code, with a search for lower electronic states, 4 runs (88 to 90 atoms): 35 to 777 s each on 16 vCPUs (AMD EPYC, Intel Xeon).", "a search for a fragment's poses with the learned potential PET-MAD (66 atoms): 90 s on 16 vCPUs (AMD EPYC).", "a search for a fragment's poses among spectators with the learned potential PET-MAD (90 atoms): 367 s on 16 vCPUs (AMD EPYC).", "r²SCAN+rVV10 single point on a slab in our DFT code, with a search for lower electronic states, 2 runs (88 to 90 atoms): 129 to 307 s each on 16 vCPUs (AMD EPYC, Intel Xeon).", "optB88-vdW single point on a slab in our DFT code, with a search for lower electronic states, 2 runs (88 to 90 atoms): 55 to 66 s each on 16 vCPUs (AMD EPYC).", "RPBE single point on a slab in our DFT code, with a search for lower electronic states, 2 runs (88 to 90 atoms): 42 s each on 16 vCPUs (AMD EPYC).", "rev-vdW-DF2 force constants of an adsorbate by finite differences in our DFT code (90 atoms): 241 s on 16 vCPUs (Intel Xeon)."]}